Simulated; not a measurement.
{"formula": "CH3O3", "space_group": "P2_1/c", "property": "band gap", "method": {"name": "HSE06, without phonons or spin–orbit coupling, but for the values that name the coupling", "program": "dft", "known_error": "In our tests on crystals of molecules or rare-gas atoms, HSE06's gap was 2 to 4.6 eV narrower than our G₀W₀'s and 3.8 narrower than one measured band gap, though 0.3 above one edge of absorption."}, "notes": ["Coordinates of k are in the reciprocal axes of the conventional cell."], "structure": {"cell": {"a": 6.061, "b": 3.359, "c": 11.635, "beta": 104.27}, "sites": [["C", "4e", 0.0977, 0.0616, 0.053], ["H", "4e", 0.2056, 0.0322, 0.2277], ["H", "4e", 0.3104, 0.207, 0.391], ["H", "4e", 0.4971, 0.5359, 0.8508], ["O", "4e", 0.0673, 0.5532, 0.653], ["O", "4e", 0.2601, 0.2527, 0.0363], ["O", "4e", 0.3729, 0.1528, 0.3225]], "relaxed_in": "r²SCAN+rVV10", "starting_structure": "a measured one from the Crystallography Open Database"}, "values": {"band_gap_eV": 5.16, "gap_type": "direct", "valence_top_at": "zone-boundary point k = (0.5, 0, 0)", "conduction_bottom_at": "zone-boundary point k = (0.5, 0, 0)", "least_direct_gap_eV": 5.16, "band_gap_with_spin_orbit_eV": 5.16}, "ground_state": {"method": "r²SCAN+rVV10", "program": "dft", "energy_above_hull_meV_per_atom": 44, "band_gap_eV": 3.82, "magnetic_order": "none"}, "notes_on_the_results": {"notes": ["Spin–orbit coupling doesn't change the gap in r²SCAN on this structure, and so is taken not to change HSE06's.", "The remaining notes are on the crystal's structure and ground state.", "Its volume ends 7% smaller than in the measured structure from which it began. The calculation leaves out thermal and zero-point expansion."]}, "run_times": {"this_property": ["HSE06 single point with band energies (28 atoms, 30 k-points, bands at 6 k-points): 12 s on 16 vCPUs (Intel Xeon).", "r²SCAN single point (28 atoms, 40 k-points): 11 s on 4 vCPUs (Intel Xeon).", "r²SCAN single point (28 atoms, 180 k-points): 11 s on 16 vCPUs (Intel Xeon).", "r²SCAN single point with band energies (28 atoms, 40 k-points, bands at 92 k-points): 13 s on 16 vCPUs (Intel Xeon).", "r²SCAN single point with band energies (28 atoms, 40 k-points, bands at 10 k-points): 14 s on 4 vCPUs (Intel Xeon).", "r²SCAN+SOC single point with band energies (28 atoms, 40 k-points, with a search for the band edges over many further k-points): 16 s on 16 vCPUs (Intel Xeon).", "Together these used 16 vCPU-minutes.", "Of these, the runs added for a study of the band edges with spin–orbit coupling (methods run: r²SCAN, r²SCAN+SOC) used 12 vCPU-minutes.", "A calculation may also rest on runs that weren't added for it."]}}